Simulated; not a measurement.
{"formula": "CaO2", "space_group": "Pna2_1", "property": "large polarons", "method": {"name": "r²SCAN, by Fröhlich's model and Feynman's solution of it, from the band masses, the Born charges and the vibrations at Γ", "program": "dft", "known_error": "In our tests on six simple semiconductors and halides, the electrons' coupling lay within 20% of the value that follows from measurements in five (listed by Devreese, arXiv:cond-mat/0004497) and was half of it in CuCl (whose measured phonon we took from memory), and holes, edges of d or f bands and compounds of Pb, Bi or Po weren't tested."}, "notes": ["Masses are in electron masses, at the polar phonons' energy from each band edge, and α is the Fröhlich coupling. The model leaves out short-range forces, which can trap a carrier whatever its α.", "Here k is in the reciprocal vectors of the cell that is given.", "The remaining notes are on the crystal's structure and ground state.", "The gap in r²SCAN is typically 20 to 30% too narrow, by our tests."], "values": {"electron_frohlich_coupling": 5.0, "electron_polaron_binding_meV": 309, "electron_polaron_mass_m_e": null, "hole_frohlich_coupling": null, "hole_polaron_binding_meV": null, "hole_polaron_mass_m_e": null, "mean_longitudinal_polar_phonon_meV": 57}, "structure": {"cell": {"a": 7.035, "b": 3.581, "c": 5.908}, "sites": [["Ca", "4a", 0.1264, 0.1534, 0], ["O", "4a", 0.081, 0.3492, 0.3933], ["O", "4a", 0.1653, 0.1592, 0.5946]], "relaxed_in": "r²SCAN", "starting_structure": "a calculated one from the Open Quantum Materials Database"}, "ground_state": {"method": "r²SCAN", "program": "dft", "energy_above_hull_meV_per_atom": 0, "magnetic_order": "none"}, "notes_on_the_results": {"notes": ["ε∞ is 3.21 and ε₀ is 8.76, and 1/ε∞ − 1/ε₀, as a mean over directions, is 0.198. The longitudinal polar modes that screen most lie at about 58 meV.", "Electrons, at a point near k = (0.5, 0.29, 0.37): the conductivity mass is 2.8, and α uses ⟨√m⟩² = 2.7. Summed over the polar modes, α is 5.00, and with a mean phonon of 57 meV the length √(ħ/2mω) is 5.0 Å. The polaron is bound by 309 meV, and its mass is 15. With the band's anisotropy, the coupling adds to the polaron's mass, to first order, as α = 6.39 would in a round band. By direction and band, the masses run from about 0.94 to 8.4 or more, so one mass stands for them only roughly. The polaron's mass counts as no value, since at so strong a coupling it rises steeply with any error in α, and the carrier may trap itself. The conductivity mass and the polaron's mass are unsure, since they depend on how the band is interpolated and averaged between the calculated directions. Another valley at a point near k = (0, 0, 0.37), 0.10 eV further from the gap, is left out.", "Holes, at a point near k = (0.5, 0.42, 0.4): the conductivity mass is 5.4, and α uses ⟨√m⟩² = 7.4. Summed over the polar modes, α is 8.33, and with a mean phonon of 57 meV the length √(ħ/2mω) is 3.0 Å. The polaron is bound by 585 meV, and its mass is 220. The polaron's binding and mass are unsure, since so strongly coupled a carrier may well trap itself and hop, which a large polaron's model doesn't describe. None of these numbers for the holes counts as a value, since their band is so far from a parabola that the conductivity mass may be far too light, and since in r²SCAN another valley, or a flat stretch of the band, lies within 0.05 eV of their edge, and the model leaves that out.", "Each band within 0.12 eV of an edge is calculated out to 0.4 Å⁻¹ from it, and interpolated smoothly between the calculated directions. The conductivity mass is from the carriers' mean squared speed in those bands, by Boltzmann's weights. Their kT is set to two fifths of the phonons' energy, so that a parabolic band's current would be carried at that energy.", "For the coupling and the range of masses, a band is taken as a parabola in each direction, which understates α and the polaron's mass where it flattens further out. Where it doesn't reach the phonons' energy, the parabola is fitted where it comes nearest to that, and is rough. In the coupling, a split-off band counts by its Boltzmann factor at 300 K, or is left out if it's over 0.04 eV away and flat in some direction. A polaron's mass is the conductivity mass times the factor that Feynman's whole solution gives for the ellipsoid that best fits its band."]}, "run_times": {"this_property": ["r²SCAN DFPT Γ-point phonons, permittivity and Born charges with their ground state (12 atoms, 60 k-points, further k-points of its own for the field's response): 19 s on 16 vCPUs (AMD EPYC).", "r²SCAN single point with band energies, 2 runs (12 atoms, 60 k-points): 7 s (bands at 204 k-points) and 8 s (bands at 203 k-points) on 16 vCPUs (AMD EPYC).", "r²SCAN single point with band energies, 7 runs (12 atoms, 60 k-points): from 6 s (bands at 7 k-points) to 11 s (bands at 31 k-points) on 4 vCPUs (AMD EPYC), summing to 52 s.", "r²SCAN single point with band energies, 4 runs (12 atoms, 60 k-points): from 17 s to 39 s (both of those: bands at 20 k-points) on 4 vCPUs (Intel Xeon), summing to 1.9 min.", "Together these used 20 vCPU-minutes."]}}